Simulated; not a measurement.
{"formula": "C24H23NO5S", "space_group": "P1", "property": "spin–orbit splittings at the band edges", "method": {"name": "r²SCAN with spin–orbit coupling", "program": "dft", "known_error": "In our tests on 11 semiconductors with no atom heavier than tellurium, r²SCAN's split-off energies were typically 5% under the measured ones (in Carrier and Wei, arXiv:cond-mat/0403409), while its gaps are usually too narrow, and its spin splittings have had only one test against measurement (Sakano et al., arXiv:1205.3005)."}, "notes": ["The bands, and so the gap, were made self-consistent with spin–orbit coupling, with no atom moved.", "Coordinates of k are in the reciprocal axes of the conventional cell.", "The remaining notes are on the crystal's structure and ground state.", "In a crystal of molecules, the gap in r²SCAN+rVV10 was typically 35 to 45% narrower than by G₀W₀ in our tests."], "structure": {"cell": {"a": 7.838, "b": 8.188, "c": 8.565, "alpha": 77.38, "beta": 76.33, "gamma": 88.5}, "sites": [["C", "1a", 0, 0, 0], ["C", "1a", 0.0033, 0.0668, 0.273], ["C", "1a", 0.154, 0.9529, 0.3116], ["C", "1a", 0.2309, 0.0008, 0.4436], ["C", "1a", 0.3663, 0.2648, 0.7857], ["C", "1a", 0.4125, 0.9085, 0.6269], ["C", "1a", 0.4251, 0.4783, 0.1306], ["C", "1a", 0.4375, 0.3811, 0.0059], ["C", "1a", 0.4964, 0.179, 0.8494], ["C", "1a", 0.5112, 0.499, 0.385], ["C", "1a", 0.5375, 0.2455, 0.9749], ["C", "1a", 0.561, 0.4703, 0.2254], ["C", "1a", 0.636, 0.5105, 0.4726], ["C", "1a", 0.6635, 0.8618, 0.1194], ["C", "1a", 0.7393, 0.4558, 0.155], ["C", "1a", 0.743, 0.9319, 0.2189], ["C", "1a", 0.7551, 0.8559, 0.9602], ["C", "1a", 0.8142, 0.4977, 0.4021], ["C", "1a", 0.864, 0.4724, 0.2418], ["C", "1a", 0.9061, 0.4246, 0.6742], ["C", "1a", 0.9125, 0.0022, 0.1616], ["C", "1a", 0.9239, 0.928, 0.8995], ["C", "1a", 0.953, 0.5165, 0.4942], ["C", "1a", 0.9851, 0.7034, 0.4792], ["H", "1a", 0.0742, 0.4667, 0.4309], ["H", "1a", 0.0609, 0.1919, 0.2158], ["H", "1a", 0.1317, 0.0546, 0.952], ["H", "1a", 0.1822, 0.7031, 0.2767], ["H", "1a", 0.2622, 0.9735, 0.2009], ["H", "1a", 0.3113, 0.241, 0.6877], ["H", "1a", 0.3174, 0.9187, 0.7399], ["H", "1a", 0.3734, 0.5133, 0.4389], ["H", "1a", 0.4951, 0.8021, 0.6514], ["H", "1a", 0.4917, 0.0239, 0.577], ["H", "1a", 0.5598, 0.0717, 0.8088], ["H", "1a", 0.5317, 0.8076, 0.1651], ["H", "1a", 0.6344, 0.194, 0.0421], ["H", "1a", 0.5946, 0.531, 0.5966], ["H", "1a", 0.6725, 0.9304, 0.3445], ["H", "1a", 0.7592, 0.7746, 0.7644], ["H", "1a", 0.7813, 0.4412, 0.0291], ["H", "1a", 0.7867, 0.472, 0.7422], ["H", "1a", 0.8871, 0.2909, 0.6841], ["H", "1a", 0.9103, 0.0756, 0.3875], ["H", "1a", 1.0025, 0.4693, 0.1837], ["H", "1a", 0.9935, 0.927, 0.7742], ["H", "1a", 1.0113, 0.4416, 0.7335], ["O", "1a", 0.2172, 0.136, 0.4803], ["O", "1a", 0.297, 0.5689, 0.1562], ["O", "1a", 0.3239, 0.8756, 0.5078], ["O", "1a", 0.6755, 0.7811, 0.8685], ["O", "1a", 0.9003, 0.7832, 0.578], ["N", "1a", 0.1099, 0.7759, 0.3492], ["S", "1a", 0.2916, 0.4251, 0.8793]], "relaxed_in": "r²SCAN+rVV10", "starting_structure": "a measured one from the Crystallography Open Database"}, "values": {"r²SCAN_gap_without_the_coupling_eV": 2.23, "r²SCAN_gap_with_the_coupling_eV": 2.23, "valence_top_at": "zone-boundary point k = (0, 0.5, 0.5)", "conduction_bottom_at": "near k = (0.26, −0.47, 0.04)", "valence_spin_splitting_meV": 0, "valence_spin_splitting_coefficient_α_eV_Å": "under 0.05", "conduction_spin_splitting_meV": 0}, "ground_state": {"method": "r²SCAN+rVV10", "program": "dft", "energy_above_hull_meV_per_atom": 185, "magnetic_order": "none"}, "notes_on_the_results": {"notes": ["Without the coupling, neither edge is a threefold level that lies clear of the other bands, so no split-off energy is given.", "Spins at the valence edge: the band's two branches lie within 1 meV of each other. Near the zone-boundary point k = (0, 0.5, 0.5) they have no splitting that is linear in k, or one with a coefficient under 0.05 eV Å.", "Spins at the conduction edge: the band's two branches lie within 1 meV of each other. The edge is a valley away from the k-points at which time reversal makes them meet, so it has no linear coefficient.", "The remaining notes are on the crystal's structure and ground state.", "Its volume ends 7% smaller than in the measured structure from which it began. The calculation leaves out thermal and zero-point expansion."]}, "run_times": {"this_property": ["r²SCAN single point, 2 runs (54 atoms): 10 s (18 k-points) and 48 s (96 k-points) on 16 vCPUs (Intel Xeon).", "r²SCAN single point with band energies, 2 runs (54 atoms, 18 k-points): 29 s (bands at 63 k-points) and 54 s (bands at 89 k-points) on 16 vCPUs (Intel Xeon).", "r²SCAN+SOC single point with band energies (54 atoms, 18 k-points, with a search for the band edges over many further k-points): 2.0 min on 16 vCPUs (Intel Xeon).", "Together these used 69 vCPU-minutes."]}}